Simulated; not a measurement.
{"formula": "Zr9Mo4Fe", "space_group": "P6_3/mmc", "property": "electric field gradients and quadrupole couplings", "method": {"name": "r²SCAN", "program": "dft", "known_error": "In our tests on 74 crystals, none a known magnet or with a U, 83 quadrupole couplings lay typically 10% from the measured ones, but small ones can be far off, and in four salts with nearly degenerate d orbitals Fe's Mössbauer splittings were mostly 1.6 to 3 times too large."}, "notes": ["The gradients are for atoms at rest. Vzz is the tensor's principal value of largest size. A coupling is the size of eQVzz/h, for the isotope's tabulated quadrupole moment Q (Stone, IAEA, INDC(NDS)-0833, 2021). A site's number counts its element's sites in the structure's order.", "The gradients are those of the magnetic state, whose order, uneven filling of the orbitals or slight distortion can give a site a gradient or an asymmetry that the structure's symmetry forbids. Where it makes a site's atoms differ, the largest is given. An NQR line leaves out the hyperfine field of that order, which would split it.", "The remaining notes are on the crystal's structure and ground state.", "r²SCAN puts the magnetic metals Cr, Fe and Co too low in energy beside many of their compounds, so one that has been made can seem unstable, most of all where that element is among its competing phases.", "r²SCAN can give a metal moments that are too large, or that the real one lacks, and can choose the wrong order."], "caution": "Some of these results are doubtful; see the notes after them.", "structure": {"cell": {"a": 8.832, "c": 8.353}, "sites": [["Zr", "6h", 0.541, 0.082, 0.25], ["Zr", "12k", 0.2007, 0.4014, 0.0585], ["Mo", "2a", 0, 0, 0], ["Mo", "6h", 0.8902, 0.7804, 0.25], ["Fe", "2c", "1/3", "2/3", 0.25]], "relaxed_in": "r²SCAN", "starting_structure": "a calculated one from the Materials Project"}, "values": {"sites": {"Zr1": {"Vzz_1e21_V_per_m2": -7.57, "asymmetry": 0.71, "isotope": "91Zr", "quadrupole_coupling_size_MHz": 32.2, "highest_NQR_line_MHz": 8.94}, "Zr2": {"Vzz_1e21_V_per_m2": -3.1, "asymmetry": 0.58, "isotope": "91Zr", "quadrupole_coupling_size_MHz": 13.2, "highest_NQR_line_MHz": 3.75}, "Mo1": {"Vzz_1e21_V_per_m2": 8.37, "asymmetry": 0.0, "Vzz_axis": "along c", "isotope": "95Mo", "quadrupole_coupling_size_MHz": 4.45, "highest_NQR_line_MHz": 1.34}, "Mo2": {"Vzz_1e21_V_per_m2": -5.21, "asymmetry": 0.97, "isotope": "95Mo", "quadrupole_coupling_size_MHz": 2.77, "highest_NQR_line_MHz": 0.736}, "Fe": {"Vzz_1e21_V_per_m2": 5.5, "asymmetry": 0.0}}}, "ground_state": {"method": "r²SCAN", "program": "dft", "energy_above_hull_meV_per_atom": 38, "magnetic_order": "ferromagnetic", "kind_of_order_is_decided_in_this_method": false}, "notes_on_the_results": {"notes": ["By Löwdin's projections, Mo1's d orbitals hold 5.36 electrons, and dxy + dx²−y² − (dxz + dyz)/2 − dz² is −0.04, with z along the axis of Vzz; Mo2's d orbitals hold 5.41 electrons, and dxy + dx²−y² − (dxz + dyz)/2 − dz² is −0.03, with z along the axis of Vzz. These counts move charge from anions to cations, so they compare only between sites with like neighbours, and to about 0.03 electron. A positive imbalance makes Vzz more positive, but uneven p orbitals, which aren't counted, often outweigh it.", "At Zr1, Zr2 and Fe, a coarser mesh of k-points may change the gradient by up to a quarter, or by 0.04 × 10²¹ V/m² where it is small.", "Where the asymmetry is near 1, Vzz's sign and axis say little.", "The remaining notes are on the crystal's structure and ground state.", "The magnetic order is undecided, since the lowest states are too close to rank with confidence."]}, "run_times": {"this_property": ["r²SCAN single point with electric field gradients, 3 runs (28 atoms, spin-polarised): from 1.7 min (5×5×5 k-mesh) to 1.9 min (6×6×6 k-mesh) on 16 vCPUs (AMD EPYC), summing to 5.3 min.", "r²SCAN single point (28 atoms, 6×6×6 k-mesh, spin-polarised): 3.3 min on 16 vCPUs (AMD EPYC).", "Together these used 2.3 vCPU-hours."]}}